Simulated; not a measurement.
{"formula": "Cs2MnGeBr6", "space_group": "Fm-3m", "property": "relaxed structure and formation energy", "method": {"name": "r²SCAN+U+rVV10 (U = 1.7 eV on Mn)", "program": "dft", "known_error": "On oxides and halides with a U in our tests, it missed measured formation enthalpies by 0.03 eV per atom and volumes by 2% on average. Its competing phases and elements may have used any of our builds. Put on one zero, their energies agreed within 0.13 meV per atom in nine of ten, but about one magnetic run in fifty ended in another state."}, "notes": ["A learned potential took the relaxation's first steps, and DFT finished it. No distortion of lower symmetry was looked for, except any that an order of spins or orbitals brings, so the crystal may be unstable against one.", "The hull is built from a list of measured and predicted phases of these elements, in the same method. Most of those were relaxed by a learned potential and then loosely by DFT, which in a few left the potential's cell as it was.", "The energies of the metals with a U, and of O₂, F₂ and Cl₂, each have a shift that is fitted to measured formation enthalpies.", "Our list of phases has no other structure of this formula, so none was compared.", "Its gap is called direct or indirect in the zone of the magnetic cell, which is twice as large as the crystal's primitive cell and folds its bands.", "In our tests on five chlorides and bromides, the gap in r²SCAN with a U was up to 1.5 eV too narrow.", "r²SCAN+U+rVV10 can choose the wrong magnetic order, or give one to a crystal that really has none."], "values": {"formation_energy_eV_per_atom": -1.415, "energy_above_hull_meV_per_atom": 26, "band_gap_eV": 2.31, "gap_is_direct": false, "least_direct_gap_eV": 2.39, "density_g_per_cm3": 4.5, "volume_Å3_per_atom": 32.2, "magnetic_order": "antiferromagnetic", "kind_of_order_is_decided_in_this_method": true, "net_moment_μB_per_formula_unit": 0.0, "dimensions_of_bonding": 3, "is_polar": false, "nearest_neighbours_Å": {"Mn–Br": 2.67, "Ge–Br": 2.77, "Cs–Br": 3.85}, "neighbours": {"Cs": "12 Br at 3.85 Å [CsBr₁₂ cuboctahedron]", "Mn": "6 Br at 2.67 Å [MnBr₆ octahedron]", "Ge": "6 Br at 2.77 Å [GeBr₆ octahedron]", "Br": "1 Mn at 2.67 Å, 1 Ge at 2.77 Å (Mn–Br–Ge 180°) and 4 Cs at 3.85 Å"}, "lowest_mixture_of_other_formulas": [{"formula": "CsGeBr3", "space_group": "R3m", "share_of_atoms": 0.5, "formation_energy_eV_per_atom": -1.239, "structure_is_from": "the Materials Project"}, {"formula": "CsMnBr3", "space_group": "P6_3/mmc", "share_of_atoms": 0.5, "formation_energy_eV_per_atom": -1.643, "structure_is_from": "the Materials Project"}], "energy_above_that_mixture_meV_per_atom": 26}, "structure": {"cell": {"a": 10.88}, "sites": [["Cs", "8c", 0.25, 0.25, 0.25], ["Mn", "4a", 0, 0, 0], ["Ge", "4b", 0.5, 0.5, 0.5], ["Br", "24e", 0.2458, 0, 0]], "relaxed_in": "r²SCAN+U+rVV10 (U = 1.7 eV on Mn)", "before_relaxation": {"source": "a calculated one from the Alexandria database", "space_group": "Fm-3m", "cell": {"a": 11.043}, "sites": [["Cs", "8c", 0.25, 0.25, 0.25], ["Mn", "4a", 0, 0, 0], ["Ge", "4b", 0.5, 0.5, 0.5], ["Br", "24e", 0.2441, 0, 0]]}}, "notes_on_the_results": {"notes": ["Through its 6 Br, Mn shares corners with 6 Ge. Through its 6 Br, Ge shares corners with 6 Mn. That count leaves out Cs.", "The formation energy is relative to bcc Cs, Mn's fitted energy, diamond Ge and solid Br₂.", "Occupations of the d shells' natural orbitals, out of 1 for each spin, with U = 1.7 eV on Mn: Mn, majority 1.00 × 3, 0.99 × 2 and minority 0.10 × 2, 0.03 × 3."]}, "run_times": {"relaxation_and_ground_state": ["The learned potential PET-OMat, first guess at the structure, which DFT may not use (10 atoms): 8 s on 4 vCPUs (AMD EPYC).", "r²SCAN+U+rVV10 single point, 5 runs (10 atoms, spin-polarised): from 7 s (3×3×3 k-mesh, light settings) to 16 s (128 k-points) on 4 vCPUs (Intel Xeon), summing to 56 s.", "r²SCAN+U+rVV10 single point, 3 runs (20 atoms, spin-polarised): from 6 s (32 k-points, light settings) to 23 s (64 k-points) on 16 vCPUs (Intel Xeon), summing to 39 s.", "r²SCAN+U+rVV10 relaxation (10 atoms, 3×3×3 k-mesh, spin-polarised, 4 steps): 14 s on 4 vCPUs (Intel Xeon).", "r²SCAN+U+rVV10 single point with band energies, 2 runs (20 atoms, 64 k-points, spin-polarised): 18 s (bands at 27 k-points) and 32 s (bands at 24 k-points) on 16 vCPUs (Intel Xeon).", "Together these used 29 vCPU-minutes."]}}